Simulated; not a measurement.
{"formula": "Sr3AsN", "space_group": "P2_1/m", "property": "band gap", "method": {"name": "HSE06, without phonons or spin–orbit coupling, but for the values that name the coupling", "program": "dft", "known_error": "In our tests on 150 semiconductors to which it gave 1 to 4 eV, HSE06 missed the measured gap by 0.3 eV on average, and was up to about 1 eV too narrow in ionic ones."}, "notes": ["Coordinates of k are in the reciprocal axes of the conventional cell."], "caution": "The crystal's structure or ground state is in some doubt; see the notes after the results.", "values": {"band_gap_eV": 1.12, "gap_type": "indirect", "valence_top_at": "zone-boundary point k = (0.5, 0, 0)", "conduction_bottom_at": "Γ", "least_direct_gap_eV": 1.18, "least_direct_gap_at": "Γ", "band_gap_with_spin_orbit_eV": 1.12}, "structure": {"cell": {"a": 7.312, "b": 5.266, "c": 8.375, "beta": 104.94}, "sites": [["Sr", "2e", 0.0112, 0.25, 0.1317], ["Sr", "2e", 0.3345, 0.25, 0.8483], ["Sr", "2e", 0.7074, 0.25, 0.6254], ["As", "2e", 0.4816, 0.25, 0.2486], ["N", "2e", 0.0044, 0.25, 0.8349]], "relaxed_in": "r²SCAN+rVV10", "starting_structure": "a calculated one from the Alexandria database"}, "ground_state": {"method": "r²SCAN+rVV10", "program": "dft", "energy_above_hull_meV_per_atom": 130, "band_gap_eV": 0.61, "magnetic_order": "none"}, "notes_on_the_results": {"notes": ["Spin–orbit coupling doesn't change the gap in r²SCAN on this structure, and so is taken not to change HSE06's.", "The remaining notes are on the crystal's structure and ground state.", "The crystal lies 130 meV per atom above another structure of this formula, one built by analogy with a form of Ca₃AsN, in space group Pnma."]}, "run_times": {"this_property": ["HSE06 single point with band energies (10 atoms, 54 k-points, bands at 5 k-points): 12 s on 16 vCPUs (AMD EPYC).", "r²SCAN single point, 2 runs (10 atoms): 8 s (36 k-points) and 20 s (120 k-points) on 4 vCPUs (Intel Xeon).", "r²SCAN single point with band energies (10 atoms, 80 k-points, bands at 134 k-points): 5 s on 16 vCPUs (AMD EPYC).", "r²SCAN single point with band energies (10 atoms, 80 k-points, bands at 10 k-points): 17 s on 4 vCPUs (Intel Xeon).", "r²SCAN+SOC single point with band energies (10 atoms, 54 k-points, with a search for the band edges over many further k-points): 20 s on 16 vCPUs (Intel Xeon).", "Together these used 13 vCPU-minutes.", "Of these, the runs added for a study of the band edges with spin–orbit coupling (methods run: r²SCAN, r²SCAN+SOC) used 9.7 vCPU-minutes.", "A calculation may also rest on runs that weren't added for it."]}}